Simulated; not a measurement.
{"series": "Splitting the dimer of In(NEtMe)Z2, in the gas", "what_changes": "the ligand Z", "about": "These values are gathered from the members' own records, and the series may have further members that aren't given here. A pair of members is compared in the methods that have both. The methods disagree on it if two put it in opposite orders, each by more than any stated margin, and it's otherwise too close to tell if one is within that margin. Signs are counted likewise. A percentage is null where the mean size is within the margin. Agreement between methods doesn't show that they're right.", "quantities": [{"quantity": "the reaction's enthalpy at 298 K, in kJ/mol", "methods_and_checks": ["Single points, in Gaussian bases, on PBE0-D3(BJ) structures, with shared vibrational and spin–orbit terms. CCSD(T) is in a triple-zeta basis, with MP2's correction to quadruple zeta. A member may never have been made. The check that follows covers only the members that are marked as within it. On 20 measured enthalpies of splitting dimers (halides of Li, Na, K, Al, Ga, In, Sn and Fe, and Al2Me6), ωB97M-V is off by a mean of 5 kJ/mol (3.1%), and passes the marks that were set beforehand."], "members": [{"member": "InH2(NEtMe) (Z = H)", "note": "The dimer is bridged by 2 NEtMe.", "ωB97M-V": 202.8, "PBE0-D3(BJ)": 192.5, "r²SCAN-D4": 194.5, "ωB97M(2)": 206.0, "CCSD(T)": 207.8}, {"member": "InMe2(NEtMe) (Z = Me)", "note": "The dimer is bridged by 2 NEtMe.", "ωB97M-V": 210.2, "PBE0-D3(BJ)": 197.5, "r²SCAN-D4": 200.0, "ωB97M(2)": 210.9, "CCSD(T)": 214.1}, {"member": "InCl2(NEtMe) (Z = Cl)", "note": "The dimer is bridged by 2 NEtMe.", "ωB97M-V": 251.5, "PBE0-D3(BJ)": 242.4, "r²SCAN-D4": 243.6, "ωB97M(2)": 257.3, "CCSD(T)": 260.0}], "agreement": {"margin": 4.0, "all methods": {"on_each_member's_sign": {"agree": 3, "disagree": 0}, "on_each_pair's_order": {"agree": 3, "disagree": 0}}, "PBE0-D3(BJ) against ωB97M-V": {"on_each_member's_sign": {"agree": 3, "disagree": 0}, "on_each_pair's_order": {"agree": 3, "disagree": 0}, "mean_difference": -10.7, "mean_absolute_difference_as_percent_of_the_mean_size": 4.8, "mean_absolute_difference_in_changes_between_members_as_percent_of_their_mean_size": 7.4}, "r²SCAN-D4 against ωB97M-V": {"on_each_member's_sign": {"agree": 3, "disagree": 0}, "on_each_pair's_order": {"agree": 3, "disagree": 0}, "mean_difference": -8.8, "mean_absolute_difference_as_percent_of_the_mean_size": 4.0, "mean_absolute_difference_in_changes_between_members_as_percent_of_their_mean_size": 4.7}, "ωB97M(2) against ωB97M-V": {"on_each_member's_sign": {"agree": 3, "disagree": 0}, "on_each_pair's_order": {"agree": 3, "disagree": 0}, "mean_difference": 3.23, "mean_absolute_difference_as_percent_of_the_mean_size": 1.5, "mean_absolute_difference_in_changes_between_members_as_percent_of_their_mean_size": 10.5}, "CCSD(T) against ωB97M-V": {"on_each_member's_sign": {"agree": 3, "disagree": 0}, "on_each_pair's_order": {"agree": 3, "disagree": 0}, "mean_difference": 5.8, "mean_absolute_difference_as_percent_of_the_mean_size": 2.6, "mean_absolute_difference_in_changes_between_members_as_percent_of_their_mean_size": 9.4}}}]}